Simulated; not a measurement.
{"formula": "Y4Co3Zn", "space_group": "Pmm2", "property": "magnetic moments under pressure", "method": {"name": "r²SCAN, from cells of slightly less and more volume with the shape and atoms relaxed, at 0 K", "program": "dft", "known_error": "In our tests of r²SCAN on three strongly magnetic metals, the net moment's fall with pressure was within 12% of the measured one in two of them, but three times too small in YFe₂, and in 29 crystals whose d ln m/d ln V was 1 or more, another meta-GGA found no magnetic order in half, and typically differed by a factor of two in the rest."}, "notes": ["The remaining notes are on the crystal's structure and ground state.", "r²SCAN puts the magnetic metals Cr, Fe and Co too low in energy beside many of their compounds, so one that has been made can seem unstable, most of all where that element is among its competing phases.", "r²SCAN can give a metal moments that are too large, or that the real one lacks, and can choose the wrong order."], "values": {"log_moment_slope_with_log_volume": 1.17, "hydrostatic_bulk_modulus_GPa": 62.3}, "structure": {"cell": {"a": 3.958, "b": 3.994, "c": 10.954}, "sites": [["Y", "1a", 0, 0, 0], ["Y", "1b", 0, 0.5, 0.5108], ["Y", "1c", 0.5, 0, 0.2975], ["Y", "1d", 0.5, 0.5, 0.7836], ["Co", "1a", 0, 0, 0.6981], ["Co", "1b", 0, 0.5, 0.2173], ["Co", "1c", 0.5, 0, 0.5977], ["Zn", "1d", 0.5, 0.5, 0.0807]], "relaxed_in": "r²SCAN", "starting_structure": "a calculated one from the Alexandria database"}, "ground_state": {"method": "r²SCAN", "program": "dft", "energy_above_hull_meV_per_atom": 66, "magnetic_order": "antiferromagnetic"}, "notes_on_the_results": {"notes": ["With 2% less and more volume (steps of 0.02 in ln V), and the shape and atoms relaxed, in the same magnetic order, the pressure changes by +1.30 and −1.20 GPa, which is a bulk modulus of 62.3 GPa. Each 1% of volume changes a by 0.23%, b by 0.25% and c by 0.52%.", "The integral of the spin density's size, which is 0.89 μB per atom, changes by −2.43% when squeezed and by +2.24% when stretched, so d ln m/d ln V is 1.17."]}, "run_times": {"this_property": ["r²SCAN relaxation in a fixed cell, 8 runs (16 atoms, 280 k-points, spin-polarised): from 82 s (2 steps) to 2.7 min (4 steps) on 16 vCPUs (AMD EPYC), summing to 16 min."]}}